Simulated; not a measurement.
{"formula": "ZrPd3Au4", "space_group": "Immm", "property": "optical response and colour of a metal", "method": {"name": "r²SCAN", "program": "dft", "known_error": "In our tests on 21 metals, its reflectance near 633 nm missed the measured one by 4 percentage points in the median, but by 19 to 28 in copper, TiN and AuAl₂, and in an earlier test by 38 in VN."}, "notes": ["The spectrum is that of independent particles, without local fields or spin–orbit coupling. The free electrons' damping isn't calculated, but taken as 0.1 eV. The transitions between bands are smeared by 0.1 eV, and their lifetimes, which would smooth peaks and dips, are left out.", "A reflectance is a flat surface's at normal incidence, and the colour is that of its mirror reflection in daylight. They and ε are means over polarisations. The film is free-standing and has that mean ε, and the sunlight is AM1.5G. The sphere is far smaller than the wavelength, and a value for a range is a mean over photon energy.", "r²SCAN puts the filled d bands of Au too high, so any transitions from them begin too low, in a true metal by some tenths of an eV.", "The lowest plasmon is taken as the first energy at which ε₁ rises through zero with an ε₂ under 2, or under 5 if that zero is sharp."], "structure": {"cell": {"a": 3.934, "b": 4.098, "c": 16.698}, "sites": [["Zr", "2a", 0, 0, 0], ["Pd", "2c", 0.5, 0.5, 0], ["Pd", "4j", 0.5, 0, 0.1197], ["Au", "4i", 0, 0, 0.2547], ["Au", "4j", 0.5, 0, 0.3782]], "relaxed_in": "r²SCAN", "starting_structure": "a calculated one from the Open Quantum Materials Database"}, "values": {"unscreened_plasma_energy_of_free_electrons_eV": 4.51, "least_unscreened_plasma_energy_over_polarisations_eV": 3.17, "polarisation_of_plasmon_and_onset": "along a", "lowest_plasmon_eV": null, "interband_onset_eV": null, "reflectance_percent": {"450 nm": 61, "550 nm": 65, "633 nm": 59, "650 nm": 58}, "permittivity_at_633_nm": {"ε1": 9.5, "ε2": 33}, "interband_ε2": {"0.5 eV": 49, "0.75 eV": 33, "1 eV": 22, "1.25 eV": 22, "1.5 eV": 22, "2 eV": 33, "3 eV": 13, "5 eV": 6.6}, "colour_CIELAB": {"L*": 83, "a*": -4, "b*": 2, "C*": 5}, "sunlight_absorbed_by_an_opaque_piece_percent": 41, "daylight_through_a_10_nm_film_percent": 13, "width_of_hyperbolic_range_eV": 0.0, "absorption_of_a_small_sphere_in_water_um2_per_um3": {"400 to 700 nm": 12, "700 to 1350 nm": 4.7}, "mean_interband_ε2_from_800_to_2500_nm": 28}, "ground_state": {"method": "r²SCAN", "program": "dft", "energy_above_hull_meV_per_atom": 0, "magnetic_order": "none"}, "notes_on_the_results": {"notes": ["The free electrons' plasma energy is 4.51 eV (5.1 along a, 5.0 along b and 3.2 along c). The plasmon is given for light polarised along a, where the crystal conducts best. That polarisation's ε₁ first rises through zero at 1.05 eV, but with an ε₂ of 22 that is too damped to count as a plasmon. That polarisation has no plasmon up to 24 eV.", "Up to 8 eV, the mean ε₂ of the transitions between bands has a local peak of 38 at 2.1 eV. For light polarised along a, the ε₂ of the transitions between bands is already over 1 at 0.3 eV, the lowest energy that is looked at, so no onset is given.", "The absorption of a small sphere of it in water has no strong, clear peak between 0.5 and 5 eV, but rises to 79 μm² per μm³ by 5 eV. The sphere's plasmon needs ε₁ near −3.5 and a small ε₂.", "From 0.37 eV to 0.63 eV, ε₁ is negative for one polarisation and positive for another, and that is the widest of several such stretches. But to count as hyperbolic it has to be larger in size than ε₂ in both, and no such range is 0.05 eV wide. Within that stretch it comes nearest at 0.48 eV, where ε is −79 + 70i along a, −72 + 59i along b and 14 + 70i along c."]}, "run_times": {"this_property": ["r²SCAN single point with independent-particle optics (8 atoms, 512 k-points, 133 bands, k·p interpolation between the k-points): 2.5 min on 4 vCPUs (AMD EPYC)."]}}